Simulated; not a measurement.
{"formula": "CaZn2Al6", "space_group": "P4/mmm", "property": "plasma frequency and Fermi velocity", "method": {"name": "r²SCAN", "program": "The DFT code and BoltzTraP2 26.3.1", "known_error": "In our tests on 28 metals, its plasma frequencies missed the measured ones by 13% in the median and were mostly too high, most of all in the magnets Fe and FeSn, at 1.7 and 2.6 times the measured."}, "notes": ["BoltzTraP2 interpolated the bands from 780 irreducible k-points. The sums over the Fermi surface are at 300 K, without spin–orbit coupling. The plasma frequency is Drude's, unscreened. All electrons are taken to have one mean free path λ, which isn't calculated. Correlations that make electrons heavier are left out."], "structure": {"cell": {"a": 4.02, "c": 9.847}, "sites": [["Ca", "1a", 0, 0, 0], ["Zn", "2h", 0.5, 0.5, 0.1256], ["Al", "1b", 0, 0, 0.5], ["Al", "1d", 0.5, 0.5, 0.5], ["Al", "4i", 0, 0.5, 0.2936]], "relaxed_in": "r²SCAN", "starting_structure": "a calculated one from the Alexandria database"}, "values": {"plasma_frequency_eV": 6.96, "rms_fermi_velocity_1e5_m_per_s": 9.11, "resistivity_times_mean_free_path_1e-16_ohm_m2": 9.86, "lowest_plasma_frequency_eV": 4.31, "highest_plasma_frequency_eV": 7.95, "resistivity_times_mean_free_path_along_best_axis_1e-16_ohm_m2": 7.68, "resistivity_times_mean_free_path_along_worst_axis_1e-16_ohm_m2": 22.8}, "ground_state": {"method": "r²SCAN", "program": "dft", "energy_above_hull_meV_per_atom": 44, "magnetic_order": "none"}, "notes_on_the_results": {"notes": ["The plasma frequency is 7.95 eV in the ab plane and 4.31 along c, with a root mean square of 6.96. On their own k-mesh, these sums have 0.39 states per eV and atom at the Fermi level.", "The resistivity times λ is 7.68 × 10⁻¹⁶ Ω m² in the ab plane and 22.8 along c, with a harmonic mean of 9.86."]}, "run_times": {"this_property": ["r²SCAN single point with band energies (9 atoms, 294 k-points, bands at 56 k-points): 11 s on 4 vCPUs (AMD EPYC).", "r²SCAN single point with band energies, 6 runs (9 atoms, 294 k-points): from 5 s (bands at 135 k-points) to 12 s (bands at 780 k-points) on 16 vCPUs (AMD EPYC), summing to 48 s.", "BoltzTraP2, band interpolation and Boltzmann transport, 4 runs (9 atoms): from 13 s (8 bands, 56 irreducible k-points) to 22 s (8 bands, 780 irreducible k-points) on 4 vCPUs (AMD EPYC), summing to 67 s.", "Together these used 18 vCPU-minutes."]}}